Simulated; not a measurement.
{"formula": "Ag2HgSnSe4", "space_group": "Pmn2_1", "property": "point defect", "of": {"defect": "Sb on Sn's site"}, "method": {"name": "HSE06 supercell at one k-point, with the atoms relaxed from where r²SCAN+rVV10 left them after a search in PBEsol, and corrected for its size, with r²SCAN+rVV10's changes of energy in a larger supercell of 96 atoms", "program": "VASP 6.6.1, with our DFT code for the band gap and the permittivities, and pydefect 0.10.1 for the correction", "known_error": "Twenty donors' levels were 0.13 eV from measured ones on average, but the eight deeper than 0.1 eV were 0.3 off and the worst 1.2; those tests had no larger supercell, no relaxation in the hybrid and no host whose gap r²SCAN closes."}, "notes": ["Charges from +1 to −1 were calculated, in a supercell of 48 atoms whose images lie 10.3 Å apart. There, at one mean-value k-point, away from Γ, VASP relaxed 13 defect structures with PBEsol, and then, with r²SCAN+rVV10, the best at each charge that the defect held. A relaxation stops, often at its first step in the second functional, once it is predicted to gain under 4 meV more in the first or 8 meV in the second, and that gain is counted. One that runs out of steps may have up to 50 meV left. The size correction (after Kumagai and Oba) uses a static permittivity taken as 12.4 to 16.6 by axis. In our DFT code's perturbation theory with r²SCAN a polar vibration is too near zero in frequency to fix the permittivity, and that vibration is taken as real and very soft. That functional gives this crystal next to no gap, so the permittivity is a rough one, from a coarse k-mesh that avoids the points of high symmetry.", "Only the nearest neighbours are listed, so longer bonds may be left out.", "The remaining notes are on the crystal's structure and ground state.", "r²SCAN+rVV10 puts Cu's and Ag's filled d levels too high, so such a compound's gap is typically 0.6 to 1.1 eV too narrow, and can close."], "caution": "Some of these results are doubtful; see the notes after them.", "structure": {"cell": {"a": 8.386, "b": 7.45, "c": 7.073}, "sites": [["Ag", "4b", 0.2438, 0.1794, 0], ["Hg", "2a", 0, 0.3518, 0.4695], ["Sn", "2a", 0, 0.6678, 0.9791], ["Se", "2a", 0, 0.3489, 0.8529], ["Se", "2a", 0, 0.6828, 0.3408], ["Se", "4b", 0.2554, 0.1562, 0.3665]], "relaxed_in": "r²SCAN+rVV10", "starting_structure": "a measured one from the Crystallography Open Database"}, "values": {"host_band_gap_eV": 0.47, "stable_charges": [1, 0], "further_charges_may_be_stable": true, "transition_levels": [{"charges": "+1/0", "above_valence_band_eV": null, "below_conduction_band_eV": null}]}, "ground_state": {"method": "r²SCAN+rVV10", "program": "our DFT code", "energy_above_hull_meV_per_atom": 14, "magnetic_order": "none"}, "notes_on_the_results": {"notes": ["VASP then relaxed the perfect cell and three of the defect's structures in HSE06, on the same lattice but without dispersion forces. The perfect cell's atoms moved by up to 0.05 Å, which gained 0.09 eV, and the defect's structures were given the same moves beforehand. The valence-band top is the perfect cell's highest level, moved by r²SCAN's step from its k-point to the true top. The gap of 0.47 eV is HSE06's by our DFT code on r²SCAN's structure, plus the 0.04 eV by which relaxing widened it at the cell's k-point. Spin–orbit coupling is left out, and may narrow that gap by up to a few tenths of an eV.", "With r²SCAN+rVV10, VASP also relaxed the states that are stable or nearly so in a larger supercell, of 96 atoms whose images lie 13.3 Å apart, and corrected them likewise. That changed their energies by +0.01 eV at +1 and +0.01 eV at 0. HSE06 wasn't run in that cell, and its energies at those charges are given the same changes.", "As the Fermi level rises through the gap, the defect's charge goes from +1 to 0. (+1/0) isn't settled: at a charge of 0, not every starting structure settled in the search for a distortion that traps its electron. It isn't known whether the defect can turn negative.", "Counting from the valence-band top, the study from r²SCAN+rVV10's energies, in HSE06's gap of 0.43 eV on r²SCAN's structure, has (+1/0) not settled.", "At a charge of +1, it has 4 Se at 2.47 to 2.50 Å, where Sn had 4 Se at 2.54 Å.", "The defect's own relaxation in HSE06 gained 0.02 eV at +1, 0.01 eV at 0 and 0.02 eV at −1.", "These further numbers aren't settled. By HSE06's own states, at +1, 0 and −1, (+1/0) lies 0.39 eV inside the conduction band.", "In r²SCAN+rVV10 the crystal's bands meet or nearly do, so its step to the valence-band top is rough."]}, "run_times": {"this_property": ["Our DFT code, r²SCAN single point, 2 runs (16 atoms): 23 s (24 k-points) and 72 s (200 k-points) on 4 vCPUs (Intel Xeon).", "Our DFT code, r²SCAN single point with band energies (16 atoms, 120 k-points, bands at 127 k-points): 4 s on one H100 GPU.", "Our DFT code, r²SCAN single point with band energies, 2 runs (16 atoms, 120 k-points): 14 s (bands at 20 k-points) and 31 s (bands at 18 k-points) on 16 vCPUs.", "Our DFT code, r²SCAN single point with band energies (16 atoms, 54 k-points, bands at 4 k-points): 40 s on 4 vCPUs (Intel Xeon).", "Our DFT code, HSE06 single point with band energies, 2 runs (16 atoms, 36 k-points): 3.4 min (bands at 4 k-points) and 12 min (bands at 3 k-points) on 16 vCPUs (AMD EPYC).", "Our DFT code, HSE06 single point (16 atoms, 36 k-points): 9.7 min on 16 vCPUs (Intel Xeon).", "Our DFT code, r²SCAN DFPT permittivity and Born charges with their ground state (16 atoms, 3×3×3 k-mesh): 6.3 min on 16 vCPUs (AMD EPYC).", "Our DFT code, r²SCAN DFPT Γ-point phonons with their ground state (16 atoms, 3×3×3 k-mesh): 76 min on 16 vCPUs (AMD EPYC).", "pydefect, finite-size charge corrections, 15 runs: 2 to 3 s each on 4 vCPUs (AMD EPYC), summing to 31 s.", "Its runs, timed or not, include those on the perfect crystal, and the semilocal search for the defect's structures."]}}